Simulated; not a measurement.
{"defect": "interstitial H", "place": "0.3 Å into the Ge from interface 2, the lower (001) face of Ge under Al₂O₃", "stack": "Al₂O₃ on Ge(001)", "series": ["interstitial H in a stack of Al₂O₃ on Ge(001), by its depth at interface 2, the lower (001) face of Ge under Al₂O₃"], "model": "The clean cell has 242 atoms and is 11.4 × 11.4 Å in the plane. It repeats 17 Å of Ge and 13 Å of amorphous Al₂O₃, with no vacuum. The cell is a periodic stack of 17 Å of Ge(001), at its own r²SCAN lattice in the plane, and 13 Å of amorphous Al₂O₃, of about 3.1 g/cm³. The channel's two faces have 25 Ge–O and 4 Ge–H bonds, and 2 Ge–Ge between their own atoms. The film has just enough oxygen to close every shell. The learned potentials NEP89 and PET-MAD melted the film and cooled it over about 140 ps, with restraints that kept the faces' chosen bonds, the layers and a small dipole, and kept it from crystallising. It was chosen from several such quenches for a clean gap and a weak field in the channel, in r²SCAN. r²SCAN made and undid 12 defects in it, to let it settle, and relaxed its atoms and its period. A real interface has many local structures, and this is only one model. ", "method": "Plane-wave PAW DFT in our DFT code, with waves that fade out about a cutoff of 510 eV and end at 561, the one k-point (¼, ¼, ¼) and 0.01 eV of Gaussian smearing. The meta-GGA r²SCAN and the screened hybrid HSE06 each relaxed all the atoms, at a fixed lattice. The learned potential PET-MAD, which knows no charge, relaxed 78 starts near this site and proposed 32 forms. Rough neutral single points, and then the relaxed states' orbitals, suggested which charges could be stable with the Fermi level between about -1.6 and 2.5 eV on HSE06's scale below. No charge past ±4 was tried, nor past ±2 in a cell that differs from the clean one only by an O atom or an added H. r²SCAN relaxed the likeliest forms, and some that were built by rule, with the charge +1, 0 or −1. In each charge that it held, it also relaxed any new form among the lowest two that another learned potential found from those forms and 32 or more distortions. That search had two rounds, whose starts and forms are counted together, repeats included. The second had more and other distortions, and handed up to twice as many forms to r²SCAN. HSE06 relaxed the lowest of them and further starts, with the charge +1, 0 or −1. Each charge's lowest state was then solved again, in every functional, with a free spin and a search for lower electronic states. A charge counts only if it stays at the defect. Its periodic images are removed by this study's own solution of Komsa and Pasquarello's model, with a Gaussian charge and a fitted dipole between layers of calculated permittivity, lined up at the far atoms. As a check, HSE06 relaxed each state again in a cell of twice the area, without that search. A layer's band edges are calculated apart, in the same functional on a k-mesh, and lined up by the potential at its inner atoms. They are the bulk material's, and lack a thin layer's confinement, though a monolayer's are those of the lone sheet. A crystal's have r²SCAN's shift from spin–orbit coupling, which nothing else has, and a glass's lie in the tails of its bands. No energy has vibrations or temperature.", "known_errors": "Against 10 measured levels of dangling bonds at Si and SiC under SiO₂, HSE06 was 0.58 eV off on average (28% of the gap). That failed our check, as it did no better between like cases than predicting no change. On Si its +1/0 levels were on average 0.31 eV too low (28%), and its 0/−1 levels 0.13 eV too high (12%). On SiC those of a C adatom over a second-layer C, which may not be the measured centre, were 2.01 eV too high (62%). Against 46 measured levels of main-group defects in bulk crystals, placed in the middle of such stacks' channels, HSE06 gave a value for 43, and was 0.13 eV off on average (7% of the gap). That missed our marks, but beat predicting no change between like cases. Against 24 measured levels of transition metals placed likewise, HSE06 was 0.18 eV off on average (13% of the gap). That passed our check. Against 9 measured levels in insulators, which are less surely assigned, HSE06 gave a value for 7, and was 0.54 eV off on average (8% of the insulator's calculated gap), mostly too low. That missed our marks, but beat predicting no change between like cases. Against 36 measured valence offsets at insulators, HSE06 was 0.73 eV off on average (36% of their size), mostly too low. That missed our marks, but beat predicting no change between like cases. HSE06's isotropic hyperfine couplings were a median of 22% from 9 measured ones. That missed our marks, but beat predicting no change between like cases. This stack's HSE06 barrier for holes from Ge into amorphous Al₂O₃, as a mean over its interfaces, is 0.90 eV (28%) under one laboratory's measurement. A 4×4 k-mesh moved r²SCAN's formation energies of seven defects by up to 0.03 eV (about 1%) in a stack on Si that is 12 Å wide, and a Si vacancy's by 0.18 eV (about 5%) in one of 11 Å. The search for forms had one round unless the method says two, and it can miss a lower one, above all in a glass. After one round, a harder search put some charge over 0.1 eV lower in r²SCAN in 18 of 70 random defects, by 0.55 eV on average (19% of those formation energies) and up to 1.3. After two, a third round did so in 8 of 50 others, by 0.47 eV on average (23% of those formation energies) and up to 1.0. A state with fewer than two unpaired electrons had our DFT code's light search for lower electronic states, and its standard one lowered none of 180 such states. In 139 defects, VASP's r²SCAN levels on the same structures differed by 0.02 eV on average (0.8% of the first layer's HSE06 gap).", "notes": ["In HSE06's charge 0 the defect's rebonding has left Ge24 short of a bond, about 5 Å away and 3.5 Å into the Ge from interface 2, the lower (001) face of Ge under Al₂O₃. In charge 0 an unpaired electron is centred there. A carrier on such an atom counts as staying at the defect, but the place given and the model of the images don't follow it there. ", "In HSE06's charge −1 the H is no atom or hydride, but still a proton on an anion, and each electron beyond charge +1 lies on the stack's own atoms beside it.", "In charge −1 it lies 1.6 Å into the amorphous Al₂O₃ from interface 2, the lower (001) face of Ge under Al₂O₃.", "At a level outside the gap of Ge, one of the two charges would in time give its carrier to those bands. It stays at the defect here, since this thin cell's gap is wider or its own atoms hold it."], "conventions": "Edges, levels and orbitals count from each functional's own valence edge of Ge, where that layer comes nearest to the defect. A formation energy has the Fermi level there, and exchanges atoms with H₂ molecules. Atoms keep their numbers in the clean stack. The near atoms' places count from the defect's centre, with z across the layers. Each is at its periodic image nearest that, so a bond may cross the cell's edge. An IAO charge is an atom's charge in our DFT code's intrinsic atomic orbitals. A distortion includes any shift of whole layers against each other, which so small a cell can exaggerate.", "band_edges_eV": {"HSE06": {"Ge": {"valence": 0.0, "conduction": 0.67}, "amorphous Al₂O₃": {"valence": -2.26, "conduction": 3.18}}, "HISS": {"Ge": {"valence": 0.0, "conduction": 0.93}, "amorphous Al₂O₃": {"valence": -2.7, "conduction": 3.81}}, "TASK": {"Ge": {"valence": 0.0, "conduction": 0.73}, "amorphous Al₂O₃": {"valence": -1.77, "conduction": 4.34}}, "r²SCAN": {"Ge": {"valence": 0.0, "conduction": 0.26}, "amorphous Al₂O₃": {"valence": -1.65, "conduction": 2.73}}, "G₀W₀ from HSE06, in the bulk crystal, on HSE06's scale, with no like correction to the defect's levels": {"known_error": "G₀W₀'s edges aren't shown to be better than the hybrids'.", "Ge": {"valence": -0.51, "conduction": 0.27}}}, "lowest held charges as the Fermi level rises through the gap of Ge": {"HSE06": ["+1", "−1"], "HISS": ["+1", "−1"], "TASK": ["+1", "−1"], "r²SCAN": ["+1", "−1"]}, "charge_transition_levels": [{"charges": "+1/0", "eV": {"HSE06": 2.31, "HISS": 2.54, "TASK": 2.01, "r²SCAN": 1.9}, "against Ge": {"over the conduction edge": ["HSE06", "HISS", "TASK", "r²SCAN"]}, "in_HSE06": {"both_charges_can_be_the_lowest": false, "mass_weighted_distortion_angstrom_root_u": 7.9, "note": "The two charges differ in their bonds, so the distortion and any relaxation energy include that rebonding, which may have a barrier.", "from the edges of Ge, eV": {"over_valence": 2.31, "under_conduction": -1.64}, "from the edges of amorphous Al₂O₃, eV": {"over_valence": 4.56, "under_conduction": 0.88}, "eV in a cell of twice the area": 2.25}}, {"charges": "+1/−1", "eV": {"HSE06": 0.42, "HISS": 0.6, "TASK": 0.19, "r²SCAN": 0.18}, "against Ge": {"in the gap": ["HSE06", "HISS", "TASK", "r²SCAN"]}, "in_HSE06": {"both_charges_can_be_the_lowest": true, "mass_weighted_distortion_angstrom_root_u": 14.9, "that without the shift of the whole Ge against the rest": 13.1, "note": "The two charges differ in their bonds, so the distortion and any relaxation energy include that rebonding, which may have a barrier.", "from the edges of Ge, eV": {"over_valence": 0.42, "under_conduction": 0.24}, "from the edges of amorphous Al₂O₃, eV": {"over_valence": 2.68, "under_conduction": 2.76}, "eV in a cell of twice the area": 0.41}}, {"charges": "0/−1", "eV": {"HSE06": -1.46, "HISS": -1.33, "TASK": -1.63, "r²SCAN": -1.55}, "against Ge": {"under the valence edge": ["HSE06", "HISS", "TASK", "r²SCAN"]}, "in_HSE06": {"both_charges_can_be_the_lowest": false, "mass_weighted_distortion_angstrom_root_u": 15.6, "note": "The two charges differ in their bonds, so the distortion and any relaxation energy include that rebonding, which may have a barrier.", "from the edges of Ge, eV": {"over_valence": -1.46, "under_conduction": 2.12}, "from the edges of amorphous Al₂O₃, eV": {"over_valence": 0.8, "under_conduction": 4.64}, "at the fixed atoms of charge 0": {"vertical_level_eV": 0.32, "relaxation_energy_eV": 1.78}, "eV in a cell of twice the area": -1.43}}], "U = E(q+1) + E(q−1) − 2E(q), in eV, by q": {"0": {"HSE06": -3.76, "HISS": -3.87, "TASK": -3.64, "r²SCAN": -3.45}}, "charge_states": [{"charge": "+1", "formation_energy_eV": {"HSE06": -0.59, "HISS": -0.82, "r²SCAN": -0.3}, "in_HSE06": {"net_spin_moment_mu_B": 0, "atoms": [{"atom": "H243", "bonds_angstrom": {"O115": 0.965}, "iao_charge": 0.41}], "new_bonds_angstrom": {"O115–H243": 0.96}, "largest_move_of_a_host_atom_angstrom": {"within 5 Å": 0.18, "beyond": 0.05}, "included_correction_for_periodic_images_eV": 0.08, "near_atoms_angstrom": {"H243": [0.64, -1.43, -0.89], "Ge16": [1.09, 1.3, 1.69], "H116": [2.31, 0.03, -1.02], "O115": [0.76, -2.39, -0.87], "O112": [-2.43, 0.15, -1.32], "O117": [-0.72, 2.43, -1.34], "Ge13": [-1.83, -1.59, 1.55], "Ge7": [-0.29, 2.87, 0.39], "Ge6": [2.88, 0.33, 0.36], "Ge21": [-0.4, -0.15, 2.97], "Ge5": [-0.4, -3.2, 0.39], "Ge2": [-3.38, -0.33, 0.05], "Al239": [-2.33, 1.78, -1.96], "O219": [1.7, -1.03, -3.18], "Al176": [1.43, -2.83, -2.62], "O109": [0.77, 4.17, -0.35], "Al148": [0.24, 3.61, -2.32]}}, "change of HSE06's formation energy in a cell of twice the area, eV": 0.02, "higher_forms_without_the_electronic_search": {"HSE06": [{"eV_higher": 0.13, "net_spin_moment_mu_B": 0, "new_bonds_angstrom": {"Al120–O207": 1.86, "O135–H243": 0.99}, "broken_bonds_angstrom": {"Ge94–O131": 2.68, "O207–Al209": 2.75}}], "r²SCAN": [{"eV_higher": 0.12, "net_spin_moment_mu_B": 0, "new_bonds_angstrom": {"Al120–O207": 1.86, "O135–H243": 0.99}, "broken_bonds_angstrom": {"Ge94–O131": 2.69, "O207–Al209": 2.77}}, {"eV_higher": 0.38, "net_spin_moment_mu_B": 0, "new_bonds_angstrom": {"O112–H243": 1.01}}, {"eV_higher": 0.56, "net_spin_moment_mu_B": 0, "new_bonds_angstrom": {"O117–H243": 0.98, "O166–Al183": 1.83, "O221–Al239": 1.81}, "broken_bonds_angstrom": {"O117–Al239": 3.0, "O137–Al183": 2.94, "Al158–O221": 3.18}}]}}, {"charge": "0", "formation_energy_eV": {"HSE06": 1.71, "HISS": 1.72, "r²SCAN": 1.6}, "in_HSE06": {"net_spin_moment_mu_B": 1, "atoms": [{"atom": "H243", "bonds_angstrom": {"Ge16": 1.559}, "iao_charge": -0.03}, {"atom": "Ge24", "bonds_angstrom": {"Ge11": 2.422, "Ge32": 2.427, "Ge27": 2.432}, "bond_angles_degrees": [107.7, 111.5, 115.1], "iao_charge": -0.04, "iao_charge_in_the_clean_stack": -0.02}, {"atom": "Ge16", "bonds_angstrom": {"H243": 1.559, "Ge6": 2.421, "Ge21": 2.425, "Ge7": 2.428}, "bond_angles_degrees": [91.6, 94.0, 96.5, 113.7, 118.6, 126.2], "iao_charge": -0.03, "iao_charge_in_the_clean_stack": -0.06}], "new_bonds_angstrom": {"Ge16–H243": 1.56}, "broken_bonds_angstrom": {"Ge16–Ge24": 3.24}, "largest_move_of_a_host_atom_angstrom": {"within 5 Å": 0.81, "beyond": 0.06}, "hirshfeld_spins": {"Ge24": 0.4}, "hyperfine_couplings_MHz": [{"atom": "Ge24", "isotope": "Ge-73", "isotropic": -112.1, "principal_values": [-156.3, -90.3, -89.6]}, {"atom": "H243", "isotope": "H-1", "isotropic": 118.9, "principal_values": [118.4, 119.1, 119.3]}, {"atom": "Ge40", "isotope": "Ge-73", "isotropic": -15.9, "principal_values": [-19.8, -14.2, -13.6]}, {"atom": "Ge32", "isotope": "Ge-73", "isotropic": -3.4, "principal_values": [-7.6, -1.7, -0.9]}], "localised_orbitals": [{"eV": 0.4, "spin": "down", "filling": 0.0, "share_on_the_near_atoms": 0.59, "largest_shares": {"Ge24": 0.3, "Ge32": 0.05}}], "included_correction_for_periodic_images_eV": 0.0, "near_atoms_angstrom": {"H243": [0.0, 0.0, 0.0], "Ge16": [0.7, 0.83, 1.12], "H116": [2.5, -0.06, -1.07], "O115": [0.86, -2.47, -0.82], "O112": [-2.5, 0.17, -1.36], "Ge13": [-1.81, -1.68, 1.53], "Ge7": [-0.34, 2.88, 0.35], "Ge6": [2.93, 0.29, 0.34], "O117": [-0.8, 2.51, -1.38], "Ge21": [-0.44, -0.21, 2.99], "Ge5": [-0.3, -3.16, 0.26], "Ge2": [-3.36, -0.37, 0.05], "Al239": [-2.38, 1.8, -1.98], "O219": [1.72, -0.99, -3.2], "Al176": [1.4, -2.76, -2.49], "O109": [0.78, 4.14, -0.35], "Al148": [0.23, 3.64, -2.34], "Ge24": [2.46, 2.6, 3.19], "Ge11": [3.82, 3.88, 1.66], "Ge27": [3.93, 1.13, 4.45], "Ge32": [1.03, 4.03, 4.53]}}, "change of HSE06's formation energy in a cell of twice the area, eV": -0.04}, {"charge": "−1", "formation_energy_eV": {"HSE06": 0.25, "HISS": 0.39, "r²SCAN": 0.05}, "in_HSE06": {"net_spin_moment_mu_B": 0, "atoms": [{"atom": "H243", "bonds_angstrom": {"O112": 0.983}, "iao_charge": 0.38}, {"atom": "Ge1", "bonds_angstrom": {"O111": 1.768, "Ge10": 2.408, "Ge9": 2.457, "Ge2": 2.499}, "bond_angles_degrees": [99.4, 101.2, 103.9, 115.7, 118.1, 118.4], "iao_charge": 0.48, "iao_charge_in_the_clean_stack": 0.87}, {"atom": "O108", "bonds_angstrom": {"Al183": 1.741, "Ge2": 1.753}, "bond_angles_degrees": [145.2], "iao_charge": -0.83, "iao_charge_in_the_clean_stack": -0.76}, {"atom": "Ge2", "bonds_angstrom": {"O108": 1.753, "Ge12": 2.457, "Ge1": 2.499, "Ge13": 2.545}, "bond_angles_degrees": [100.9, 104.3, 107.6, 108.7, 111.0, 124.2], "iao_charge": 0.5, "iao_charge_in_the_clean_stack": 0.89}, {"atom": "O112", "bonds_angstrom": {"H243": 0.983, "Al239": 1.818, "Al196": 2.02}, "bond_angles_degrees": [95.4, 102.3, 135.5], "iao_charge": -0.81, "iao_charge_in_the_clean_stack": -0.84}], "new_bonds_angstrom": {"Ge1–Ge2": 2.5, "O112–Al196": 2.02, "O112–H243": 0.98}, "broken_bonds_angstrom": {"Ge1–O108": 3.31, "Ge2–O112": 3.52}, "largest_move_of_a_host_atom_angstrom": {"within 5 Å": 1.21, "beyond": 0.35}, "included_correction_for_periodic_images_eV": 0.06, "near_atoms_angstrom": {"Ge16": [1.07, 1.15, 1.64], "H116": [2.28, -0.18, -1.04], "O115": [0.86, -2.49, -0.78], "Ge7": [-0.28, 2.77, 0.35], "O117": [-0.69, 2.38, -1.39], "O112": [-1.76, -0.17, -2.25], "Ge6": [2.86, 0.15, 0.32], "Ge13": [-1.9, -1.69, 1.42], "Ge21": [-0.49, -0.28, 2.91], "Ge5": [-0.33, -3.2, 0.27], "H243": [-2.59, -0.59, -1.95], "Al239": [-2.17, 1.6, -2.19], "O219": [1.75, -0.98, -3.2], "Al176": [1.42, -2.73, -2.46], "Ge2": [-4.06, -0.95, 0.29], "O109": [0.78, 4.1, -0.35], "Al196": [-1.38, -1.51, -3.71], "Al148": [0.26, 3.65, -2.31], "O108": [-4.19, -0.56, -1.41], "Ge9": [3.84, -1.69, 1.62], "Ge12": [-4.8, 0.98, 1.61], "Al183": [-5.24, -0.54, -2.8], "Ge1": [5.67, -2.84, 0.47], "O111": [5.3, -3.68, -1.05], "Ge10": [-4.47, -4.54, 1.66]}}, "change of HSE06's formation energy in a cell of twice the area, eV": -0.01, "higher_forms_without_the_electronic_search": {"HSE06": [{"eV_higher": 0.1, "net_spin_moment_mu_B": 0, "new_bonds_angstrom": {"Ge1–Ge2": 2.5, "O112–Al196": 1.96, "O112–H243": 0.99, "O166–Al183": 1.89}, "broken_bonds_angstrom": {"Ge1–O108": 3.32, "Ge2–O112": 3.59, "O137–Al183": 2.75}}], "r²SCAN": [{"eV_higher": 0.06, "net_spin_moment_mu_B": 0, "new_bonds_angstrom": {"Ge1–Ge2": 2.5, "O112–Al196": 1.95, "O112–H243": 0.99, "O166–Al183": 1.89}, "broken_bonds_angstrom": {"Ge1–O108": 3.32, "Ge2–O112": 3.58, "O137–Al183": 2.75}}, {"eV_higher": 0.51, "net_spin_moment_mu_B": 0, "new_bonds_angstrom": {"O112–Al196": 1.93, "O112–H243": 0.97, "O166–Al183": 2.28}, "broken_bonds_angstrom": {"Ge2–O112": 2.97}}, {"eV_higher": 0.6, "net_spin_moment_mu_B": 0, "new_bonds_angstrom": {"Ge7–H243": 1.6}, "broken_bonds_angstrom": {"Ge7–O109": 2.35}}, {"eV_higher": 1.22, "net_spin_moment_mu_B": 0, "new_bonds_angstrom": {"Ge13–H243": 1.57, "O112–Al183": 2.13}, "broken_bonds_angstrom": {"Ge13–Ge18": 3.14}}, {"eV_higher": 1.25, "net_spin_moment_mu_B": 0, "new_bonds_angstrom": {"Ge2–H243": 1.55}, "broken_bonds_angstrom": {"Ge2–O108": 2.54}}, {"eV_higher": 1.36, "net_spin_moment_mu_B": 0, "new_bonds_angstrom": {"Ge5–H243": 1.53}, "broken_bonds_angstrom": {"Ge5–Ge14": 2.96}}, {"eV_higher": 1.42, "net_spin_moment_mu_B": 0, "new_bonds_angstrom": {"Ge16–H243": 1.56}, "broken_bonds_angstrom": {"Ge16–Ge24": 3.04}}]}}], "agreement_of_the_functionals": {"formation_energies_of_one_sign": "3 of 3"}, "run_times": ["r²SCAN relaxation in our DFT code, 33 runs (242 to 243 atoms): 102 to 1,042 s each on 16 vCPUs (AMD EPYC, AMD EPYC 9755, Intel Xeon, Intel Xeon 6975P-C).", "search of the defect's forms with the learned potential PET-MAD, 2 runs (243 atoms): 347 to 372 s each on 16 vCPUs (Intel Xeon).", "r²SCAN single point with a search for lower states in our DFT code, 4 runs (242 to 243 atoms): 150 to 521 s each on 16 vCPUs (AMD EPYC, Intel Xeon).", "r²SCAN rough single points on the proposed forms in our DFT code, 8 runs (243 atoms): 123 to 419 s each on 16 vCPUs (AMD EPYC, Intel Xeon, Intel Xeon 6975P-C).", "relaxations with a learned potential, and not DFT, 4 runs (243 atoms): 6 to 18 s each on one shared H100.", "HSE06 relaxation in our DFT code (242 atoms): 231 s on 32 vCPUs (AMD EPYC).", "HSE06 single point with a search for lower states in our DFT code, 5 runs (242 to 243 atoms): 46 to 63 s each on one H100.", "HSE06 relaxation in our DFT code, 9 runs (243 to 485 atoms): 19 to 101 s each on one H100.", "HISS single point with a search for lower states in our DFT code, 3 runs (243 atoms): 60 to 66 s each on one H100.", "HISS single point with a search for lower states in our DFT code (242 atoms): 83 s on one H200.", "TASK single point with a search for lower states in our DFT code, 3 runs (243 atoms): 13 to 16 s each on one H100.", "TASK single point with a search for lower states in our DFT code (242 atoms): 160 s on 16 vCPUs (AMD EPYC).", "r²SCAN relaxation in our DFT code (242 atoms): 19 s on one H100."]}